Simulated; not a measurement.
{"formula": "InGa3O6", "space_group": "P-1", "property": "point defect", "of": {"defect": "Ga on In's site"}, "method": {"name": "HSE06 supercell at one k-point, with the atoms held where r²SCAN left them after a search in PBEsol, and corrected for its size", "program": "VASP 6.6.1, with our DFT code for the band gap and the permittivities, and pydefect 0.10.1 for the correction", "known_error": "This sort of defect wasn't checked systematically, but donors' levels deeper than 0.1 eV were 0.3 eV from measured ones on average, and anion vacancies' 0.5 eV; it binds localised holes less deeply than our study in r²SCAN, by up to 2 eV in the widest gaps."}, "notes": ["Charges from +2 to −2 were calculated, in a supercell of 80 atoms whose images lie 9.7 Å apart. There, at one mean-value k-point, away from Γ, VASP relaxed 15 defect structures with PBEsol, and then, with r²SCAN, the best at each charge that the defect held. A relaxation stops, often at its first step in the second functional, once it is predicted to gain under 4 meV more in the first or 8 meV in the second, and that gain is counted. One that runs out of steps may have up to 50 meV left. The size correction (after Kumagai and Oba) uses a static permittivity of 9.4 to 12.1 by axis.", "An electron that might trap itself beside it wasn't sought.", "The remaining notes are on the crystal's structure and ground state.", "The gap in r²SCAN is typically 20 to 30% too narrow, by our tests."], "caution": "Some of these results are doubtful; see the notes after them.", "values": {"stable_charges": null, "transition_levels": null}, "structure": {"cell": {"a": 6.289, "b": 6.498, "c": 6.677, "alpha": 72, "beta": 61.95, "gamma": 75.79}, "sites": [["In", "2i", 0.0768, 0.3118, 0.195], ["Ga", "2i", 0.1081, 0.1729, 0.7089], ["Ga", "2i", 0.4052, 0.8117, 0.2941], ["Ga", "2i", 0.4222, 0.6883, 0.8169], ["O", "2i", 0.0628, 0.6664, 0.0614], ["O", "2i", 0.1295, 0.9665, 0.2635], ["O", "2i", 0.2392, 0.3233, 0.4042], ["O", "2i", 0.3013, 0.6778, 0.6035], ["O", "2i", 0.3683, 0.0101, 0.7688], ["O", "2i", 0.4555, 0.3527, 0.9321]], "relaxed_in": "r²SCAN", "starting_structure": "an ordered model of a disordered alloy, made by putting other elements into a structure from the Materials Project or the Crystallography Open Database and relaxing it with the learned potential PET-OMat"}, "ground_state": {"method": "r²SCAN", "program": "our DFT code", "energy_above_hull_meV_per_atom": 12, "magnetic_order": "none"}, "notes_on_the_results": {"notes": ["VASP then ran HSE06 on two of the defect's structures and on the perfect cell, with the atoms held. Those are the states that were stable in r²SCAN or might become so, and the hybrid hasn't tested any other charge. The valence-band top is the perfect cell's highest level, moved by r²SCAN's step from its k-point to the true top, and the gap of 3.8 eV is HSE06's by our DFT code.", "Its levels in HSE06 aren't settled, since the study in r²SCAN, with self-interaction taken out, traps a hole on it, and the hybrid binds it less than that study does, and by under 0.6 eV if at all, on a structure from that study.", "Counting from the valence-band top, the study from r²SCAN's energies, in the same gap, has (+1/0) at 0.78 eV. That study's energy at a charge of +1 isn't plain r²SCAN's, whose self-interaction tends to spread a carrier. The trapped hole's energy is taken from its orbital, as calculated in the same structure without that carrier.", "These further numbers aren't settled. By HSE06's own states, at +1 and 0, (+1/0) lies 0.36 eV above the valence-band top."]}, "run_times": {"this_property": ["Our DFT code, r²SCAN single point (20 atoms, 48 k-points): 10 s on 4 vCPUs (AMD EPYC).", "Our DFT code, HSE06 single point with band energies (20 atoms, 48 k-points, bands at 3 k-points): 2.9 min on 16 vCPUs (AMD EPYC).", "Our DFT code, r²SCAN single point with band energies (20 atoms, 100 k-points, bands at 4 k-points): 9 s on 16 vCPUs (AMD EPYC).", "Our DFT code, r²SCAN DFPT Γ-point phonons, permittivity and Born charges with their ground state (20 atoms, 80 k-points, 80-point k-mesh for the density and further k-points of its own for the field's response): 2.5 min on 16 vCPUs (AMD EPYC).", "pydefect, finite-size charge corrections, 22 runs: 2 to 5 s each on 4 vCPUs, summing to 58 s.", "Its runs, timed or not, include those on the perfect crystal, and the semilocal search for the defect's structures."]}}